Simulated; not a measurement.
{"formula": "LaSnF7", "space_group": "P2_1/c", "property": "large polarons", "method": {"name": "r²SCAN, by Fröhlich's model and Feynman's solution of it, from the band masses, the Born charges and the vibrations at Γ", "program": "dft", "known_error": "In our tests on six simple semiconductors and halides, the electrons' coupling lay within 20% of the value that follows from measurements in five (listed by Devreese, arXiv:cond-mat/0004497) and was half of it in CuCl (whose measured phonon we took from memory), and holes, edges of d or f bands and compounds of Pb, Bi or Po weren't tested."}, "notes": ["Spin–orbit coupling is left out. Where an edge is made of the levels of Sn, other than s levels, it can change that carrier's mass severalfold, and the other values change with the mass.", "Masses are in electron masses, at the polar phonons' energy from each band edge, and α is the Fröhlich coupling. The model leaves out short-range forces, which can trap a carrier whatever its α.", "The remaining notes are on the crystal's structure and ground state.", "The gap of a halide in r²SCAN is typically 25 to 35% too narrow, by our tests."], "structure": {"cell": {"a": 9.32, "b": 5.746, "c": 12.536, "beta": 118.23}, "sites": [["La", "4e", 0.1889, 0.2409, 0.2645], ["Sn", "4e", 0.2734, 0.7446, 0.0424], ["F", "4e", 0.0342, 0.7387, 0.9484], ["F", "4e", 0.037, 0.6008, 0.7313], ["F", "4e", 0.2592, 0.5523, 0.1678], ["F", "4e", 0.2697, 0.0219, 0.1335], ["F", "4e", 0.2833, 0.0414, 0.4585], ["F", "4e", 0.2878, 0.5571, 0.4196], ["F", "4e", 0.4876, 0.2344, 0.363]], "relaxed_in": "r²SCAN", "starting_structure": "a calculated one from the Materials Project"}, "values": {"electron_frohlich_coupling": 5.35, "electron_polaron_binding_meV": 259, "electron_polaron_mass_m_e": 4.5, "hole_frohlich_coupling": null, "hole_polaron_binding_meV": null, "hole_polaron_mass_m_e": null, "mean_longitudinal_polar_phonon_meV": 45}, "ground_state": {"method": "r²SCAN", "program": "dft", "energy_above_hull_meV_per_atom": 0, "magnetic_order": "none"}, "notes_on_the_results": {"notes": ["ε∞ is 2.18 and ε₀ is 6.67, and 1/ε∞ − 1/ε₀, as a mean over directions, is 0.308. The longitudinal polar modes that screen most lie between 23 and 77 meV. One mean stands for them only roughly.", "Electrons, at Γ: the conductivity mass is 0.92, and α uses ⟨√m⟩² = 0.92. Summed over the polar modes, α is 5.35, and with a mean phonon of 45 meV the length √(ħ/2mω) is 9.6 Å. The polaron is bound by 259 meV, and its mass is 4.5.", "Holes, at Γ: their bands are flat in some direction, so they have no mass, and the model doesn't apply."]}, "run_times": {"this_property": ["r²SCAN DFPT Γ-point phonons, permittivity and Born charges with their ground state (36 atoms, 18 k-points, further k-points of its own for the field's response): 2.2 min on 16 vCPUs (AMD EPYC).", "r²SCAN single point with band energies (36 atoms, 18 k-points, bands at 105 k-points): 37 s on 16 vCPUs (AMD EPYC).", "Together these used 45 vCPU-minutes."]}}